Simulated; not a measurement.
{"formula": "Lu5GaS9", "space_group": "P-1", "property": "point defect", "of": {"defect": "Lu on Ga's site"}, "method": {"name": "r²SCAN supercell at one k-point, searched from several starting structures in PBEsol, corrected for its size, and set against HSE06's band edges", "program": "VASP 6.6.1, with our DFT code for the band edges and the permittivity, and pydefect 0.10.1 for the correction", "known_error": "This sort of defect wasn't checked systematically, but donors' levels deeper than 0.1 eV were 0.4 eV from measured ones on average, and anion vacancies' 0.6 eV, and localised holes were up to 0.8 eV too deep; formation energies were 0.5 eV off for Schottky and Frenkel pairs, nearly all in halides, and a like calculation of neutral oxygen vacancies was 0.8 eV off."}, "notes": ["Charges from +4 to −2 were calculated, in a supercell of 60 atoms whose images lie 11.4 Å apart. There, at one mean-value k-point, away from Γ, VASP relaxed 27 defect structures with PBEsol, and then, with r²SCAN, the best at each charge that the defect held. A relaxation stops, often at its first step in the second functional, once it is predicted to gain under 4 meV more in the first or 8 meV in the second, and that gain is counted. One that runs out of steps may have up to 50 meV left. The size correction (after Kumagai and Oba) uses a static permittivity of 12.2 to 13.5 by axis.", "The remaining notes are on the crystal's structure and ground state.", "The gap in r²SCAN is typically 20 to 30% too narrow, by our tests."], "caution": "Some of these results are doubtful; see the notes after them.", "values": {"host_band_gap_eV": 2.76, "stable_charges": [1, 0], "transition_levels": [{"charges": "+1/0", "above_valence_band_eV": 0.87, "below_conduction_band_eV": 1.89, "kind": "hole localised at the defect"}], "formation_energy_with_fermi_level_at_valence_band_top_eV": {"+4": 0.11, "+2": 0.19, "+1": 0.08, "0": 0.95}, "formation_energy_with_fermi_level_in_mid_gap_eV": 0.95, "growth_for_these_energies": {"favours_the_defect": "most", "chemical_potentials_from_elements_at_0_K_eV": {"Lu": -4.36, "Ga": -0.58}, "in_equilibrium_with": ["solid Lu₂S₃ (structure by analogy)"]}, "opposite_growth": {"chemical_potentials_from_elements_at_0_K_eV": {"Lu": -5.81, "Ga": -2.03}, "in_equilibrium_with": ["solid Ga₂S₃ from the Materials Project"], "adds_to_formation_energy_eV": 0.01}, "unpaired_electrons": {"+1": 1, "0": 0}, "capture_of_a_carrier": {"charge_before": 1, "captures": "electron", "zero_phonon_line_eV": 1.89, "relaxation_energy_eV": 0.63, "mean_phonon_energy_meV": null, "huang_rhys_factor": null, "classical_barrier_to_nonradiative_capture_eV": null, "emission_peak_if_radiative_eV": 1.26, "emission_width_at_300_K_eV": 0.44}}, "structure": {"cell": {"a": 7.745, "b": 10.045, "c": 10.147, "alpha": 106.29, "beta": 100.27, "gamma": 101.86}, "sites": [["Lu", "2i", 0.0358, 0.1891, 0.4565], ["Lu", "2i", 0.1375, 0.8537, 0.2227], ["Lu", "2i", 0.2486, 0.4896, 0.0101], ["Lu", "2i", 0.3097, 0.8218, 0.8782], ["Lu", "2i", 0.361, 0.1575, 0.7668], ["Ga", "2i", 0.3772, 0.5978, 0.4747], ["S", "2i", 0.0484, 0.6678, 0.9572], ["S", "2i", 0.0869, 0.9819, 0.8147], ["S", "2i", 0.1396, 0.3217, 0.7359], ["S", "2i", 0.1884, 0.6634, 0.6097], ["S", "2i", 0.2324, 0.0038, 0.4942], ["S", "2i", 0.3258, 0.3508, 0.3996], ["S", "2i", 0.3493, 0.6766, 0.2794], ["S", "2i", 0.418, 0.9923, 0.1545], ["S", "2i", 0.4801, 0.3338, 0.0393]], "relaxed_in": "r²SCAN", "starting_structure": "a measured one from the Crystallography Open Database"}, "ground_state": {"method": "r²SCAN", "program": "our DFT code", "energy_above_hull_meV_per_atom": 0, "magnetic_order": "none"}, "notes_on_the_results": {"notes": ["Aligned by the mean electrostatic potential, HSE06's valence-band top lies 0.39 eV below r²SCAN's, and its conduction-band bottom 0.20 eV above r²SCAN's, whose gap is 2.17 eV with the supercell's settings. Unless it is said below, a deep level stays put while those edges move, so its depth changes by that edge's shift.", "At the level (+1/0) the hole is localised on a single S (one with 1 Ga and 2 Lu neighbours). Its energy is taken from the orbital that it empties, in the distorted cell with that orbital filled, since r²SCAN would spread it out, and moves with the valence-band top from r²SCAN to HSE06.", "At a charge of 0, it has 4 S at 2.51 to 2.56 Å, where Ga had 4 S at 2.25 to 2.32 Å. At a charge of +1 the defect has the localised hole. 77% of its orbital is on one S. The S's bond to Ga, of 2.30 Å, shortens by 0.02 Å, and its 2 bonds to Lu, of 2.55 to 2.71 Å, lengthen by between 0.03 and 1.78 Å. The S moves 0.60 Å relative to those neighbours.", "At a charge of +4 it or the atoms near it can rearrange, but the best such structure that was found misses being stable by 0.03 eV where it comes nearest: it has 7 S at 2.58 to 2.83 Å, where Ga had 4 S at 2.25 to 2.32 Å, and lies 2.3 Å off the site, and one S atom has moved 2.1 Å towards the defect's site, and two S have formed a bond of 2.06 Å.", "At a charge of +1 the defect can capture an electron from the conduction-band bottom, which frees 1.89 eV. The atoms then rearrange, by 25.3 amu^½ Å in mass-weighted distance, and give 0.63 eV to phonons, so the emission peaks at 1.26 eV. Of that relaxation, 0.18 eV is the correction for the cell's size, mostly for the ions' polarisation beyond it. The motion and its forces are only those within the cell. An atom moves by 1.5 Å or more, so that distance is too long if a like site lies nearer. By the forces that set off that motion, the phonons' mean energy is 25 meV, and so the Huang–Rhys factor is 25. That makes the band 0.30 eV wide at half its height in the cold, and 0.44 eV at 300 K. The two states' parabolas cross 0.63 eV up, which is the classical barrier to capture without light. Any error in HSE06's gap passes into these energies. One pair of parabolas doesn't describe so long a move, so the phonons' energy, the Huang–Rhys factor and the barrier can't be trusted. In our tests in GaN, this method's emission peaks were 0.15 to 0.9 eV too low.", "These further numbers aren't settled. A state at a charge of +3 isn't counted, since this method can't put a further, loosely held hole on the same footing as the trapped first one. If it is counted, then by r²SCAN's own states, at +4, +3, +2, +1 and 0, without the trapped one, (+3/+2) lies 0.19 eV above the valence-band top.", "The size correction reaches 2.1 eV, so the energy at a charge of +4 is less sure. An electron that might trap itself beside it wasn't sought. Only the nearest neighbours are listed, so longer bonds may be left out. HSE06 often makes so wide a gap too narrow, by a few tenths of an eV or, in the widest, by over 2 eV, so levels may lie further from one edge or both than is given, and one just inside the true gap may be missed. The edges' error also passes into the formation energies of charged states, and of those with a shallow or localised carrier."]}, "run_times": {"this_property": ["Our DFT code, r²SCAN single point (30 atoms, 12 k-points): 46 s on 4 vCPUs (Intel Xeon).", "Our DFT code, HSE06 single point (30 atoms, 12 k-points): 3.4 min on 32 vCPUs (Intel Xeon).", "Our DFT code, r²SCAN single point with band energies (30 atoms, 36 k-points, bands at 4 k-points): 12 s on 16 vCPUs (AMD EPYC).", "Our DFT code, r²SCAN DFPT Γ-point phonons, permittivity and Born charges with their ground state (30 atoms, 36 k-points, further k-points of its own for the field's response): 5.4 min on 16 vCPUs (AMD EPYC).", "pydefect, finite-size charge corrections, 30 runs: 1 to 5 s each on 4 vCPUs, summing to 77 s.", "Its runs, timed or not, include those on the perfect crystal, and any on an element, but not those behind its hull of competing phases."]}}